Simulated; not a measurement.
{"formula": "TeCl4", "space_group": "C2/c", "property": "relaxed structure and ground state", "method": {"name": "revPBE", "program": "dft", "in_general": "The crystal is relaxed with density functional theory in a plane-wave PAW code, using revPBE, a GGA functional, with spin. DFT starts from a learned potential's guess (PET-MAD or PET-OMat) where that lies near the starting structure, and from the starting structure too where the guess goes far. A few collinear magnetic orders are tried wherever a moment survives, and the relaxation keeps the starting symmetry unless such an order lowers it. All this is at 0 K, for perfectly ordered crystals, without zero-point energy, spin–orbit coupling, a Hubbard U or long-range dispersion forces."}, "caution": "Some of these results are doubtful; see the notes after them.", "structure": {"cell": {"a": 20.402, "b": 11.74, "c": 19.608, "beta": 111.46}, "sites": [["Te", "8f", 0.004, 0.2406, 0.3661], ["Te", "8f", 0.1181, 0.4896, 0.791], ["Cl", "8f", 0.0034, 0.5069, 0.8508], ["Cl", "8f", 0.0039, 0.0384, 0.3586], ["Cl", "8f", 0.0852, 0.2495, 0.0831], ["Cl", "8f", 0.0992, 0.2498, 0.4809], ["Cl", "8f", 0.1029, 0.2582, 0.2858], ["Cl", "8f", 0.1105, 0.2873, 0.7883], ["Cl", "8f", 0.1993, 0.4986, 0.7299], ["Cl", "8f", 0.2057, 0.4984, 0.9109]], "relaxed_in": "revPBE", "starting_structure": "a measured one from the Crystallography Open Database", "before_relaxation": {"space_group": "C2/c", "cell": {"a": 17.076, "b": 10.404, "c": 15.252, "beta": 116.82}, "sites": [["Te", "8f", 0.0026, 0.233, 0.3911], ["Te", "8f", 0.1421, 0.4726, 0.819], ["Cl", "8f", 0.0004, 0.4872, 0.8784], ["Cl", "8f", 0.0009, 0.0115, 0.3774], ["Cl", "8f", 0.1064, 0.2408, 0.0585], ["Cl", "8f", 0.1166, 0.2384, 0.5472], ["Cl", "8f", 0.1334, 0.2482, 0.3156], ["Cl", "8f", 0.1339, 0.2503, 0.8107], ["Cl", "8f", 0.2426, 0.4855, 0.7566], ["Cl", "8f", 0.2451, 0.4745, 0.9826]]}}, "values": {"volume_Å3_per_atom": 54.63, "density_g_per_cm3": 1.64, "formation_energy_eV_per_atom": -0.614, "band_gap_eV": 3.26, "least_direct_gap_eV": 3.26, "magnetic_order": "none"}, "measured": ["The calculation began from the structure of COD 4344202 (Buss and Krebs, Inorganic Chemistry 10, 2795, 1971)."], "notes_on_the_results": {"notes": ["Relaxed TeCl₄: space group C2/c, 40 atoms in the primitive cell, 54.63 Å³ per atom, 1.64 g/cm³", "Neighbours: Te1 and Te2 have 6 Cl (3 at 2.38 and 3 at 2.97 to 2.99 Å) [TeCl₃ trigonal pyramid]. Cl1 and Cl5 have 3 Te at 2.97 to 2.99 Å. Cl2, Cl3, Cl4, Cl6, Cl7 and Cl8 have 1 Te at 2.38 Å.", "The strongest bonds, judged by their lengths, form separate Te₄Cl₁₆ groups, and the shortest contact between those is Cl–Cl at 4.78 Å.", "DFT ends in this structure from a learned potential's guess, which lay near the starting structure.", "Formation energy: −0.614 eV per atom, from trigonal Te (space group P3_121) and Cl₂ molecules.", "Magnetism: no moments survive from a start with parallel spins.", "Band gap (revPBE): 3.26 eV, direct, at the zone-boundary point k = (0.5, 0.5, −0.5). The valence bands are as high at the zone-boundary point k = (1, 0, 0), to within 0.01 eV. Here k is in the reciprocal axes of the conventional cell."], "on_the_method": {"caveats": ["Its layers, chains or molecules are all but unbound in this functional, so its volume probably depends on where the relaxation stopped."]}}, "run_times": {"this_calculation": ["The learned potential PET-MAD, first guess at the structure, which DFT may not use (40 atoms): 17 s on 4 vCPUs (AMD EPYC).", "revPBE single point (40 atoms, 15 k-points, spin-polarised): 22 s on 16 vCPUs (AMD EPYC).", "revPBE relaxation, 3 runs (40 atoms): from 9 s (4 k-points, 2 steps) to 2.2 min (15 k-points, 22 steps) on 16 vCPUs (AMD EPYC), summing to 2.7 min.", "revPBE single point with band energies, 2 runs (40 atoms, 4 k-points): 40 s (bands at 37 k-points) and 52 s (bands at 31 k-points) on 16 vCPUs (AMD EPYC).", "Together these used 75 vCPU-minutes."]}}